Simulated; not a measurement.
{"formula": "LiH2PO3", "space_group": "Pna2_1", "property": "band gap", "method": {"name": "HSE06, without phonons or spin–orbit coupling, but for the values that name the coupling", "program": "dft"}, "notes": ["Coordinates of k are in the reciprocal axes of the conventional cell."], "structure": {"cell": {"a": 11.033, "b": 5.048, "c": 5.154}, "sites": [["Li", "4a", 0.0796, 0.0141, 0], ["H", "4a", 0.1282, 0.5762, 0.396], ["H", "4a", 0.1599, 0.5013, 0.8632], ["P", "4a", 0.1537, 0.32, 0.4836], ["O", "4a", 0.0693, 0.1218, 0.3614], ["O", "4a", 0.1229, 0.3337, 0.7852], ["O", "4a", 0.2124, 0.771, 0.9414]], "relaxed_in": "r²SCAN", "starting_structure": "a calculated one from the Materials Project"}, "values": {"band_gap_eV": 8.95, "gap_type": "direct", "valence_top_at": "zone-boundary point k = (0, 0.5, 0.5)", "conduction_bottom_at": "zone-boundary point k = (0, 0.5, 0.5)", "least_direct_gap_eV": 8.95, "band_gap_with_spin_orbit_eV": 8.95}, "ground_state": {"method": "r²SCAN", "program": "dft", "energy_above_hull_meV_per_atom": 2, "band_gap_eV": 7.77, "magnetic_order": "none"}, "notes_on_the_results": {"notes": ["The conduction bands are as low at the zone-boundary point k = (0.5, 0.5, 0.5), to within 0.01 eV.", "Spin–orbit coupling doesn't change the gap in r²SCAN on this structure, and so is taken not to change HSE06's."], "on_the_method": {"known_error": "In our tests on 19 crystals other than halides to which it gave over 6 eV, HSE06 missed the measured gap, mostly an edge of absorption, by 0.65 eV on average, and was usually too narrow."}}, "run_times": {"this_property": ["HSE06 single point with band energies (28 atoms, 18 k-points, bands at 7 k-points): 21 s on 16 vCPUs (AMD EPYC).", "r²SCAN+SOC single point with band energies (28 atoms, 32 k-points, with a search for the band edges over many further k-points): 72 s on 16 vCPUs (AMD EPYC).", "Together these used 25 vCPU-minutes.", "Of these, the runs added for a study of the band edges with spin–orbit coupling (methods run: r²SCAN+SOC) used 19 vCPU-minutes.", "A calculation may also rest on runs that weren't added for it."]}}